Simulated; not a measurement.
{"formula": "Pd2ZrSn", "space_group": "Fm-3m", "property": "relaxed structure and ground state", "method": {"name": "PBE", "program": "VASP 6.6.1", "in_general": "The crystal is relaxed with density functional theory in VASP, a plane-wave PAW code, using PBE, a GGA functional, with spin. DFT starts from a learned potential's guess (PET-MAD or PET-OMat) where that lies near the starting structure, and from the starting structure too where the guess goes far. A few collinear magnetic orders are tried wherever a moment survives, and the relaxation keeps the starting symmetry unless such an order lowers it. All this is at 0 K, for perfectly ordered crystals, without zero-point energy, spin–orbit coupling, a Hubbard U or long-range dispersion forces. VASP gives the energies, forces and stresses, and our own optimiser moves the atoms and the cell, with the stress corrected for the finite cutoff."}, "values": {"volume_Å3_per_atom": 18.27, "density_g_per_cm3": 9.61, "formation_energy_eV_per_atom": -0.728, "band_gap_eV": 0.0, "magnetic_order": "none"}, "structure": {"cell": {"a": 6.637}, "sites": [["Pd", "8c", 0.25, 0.25, 0.25], ["Zr", "4a", 0, 0, 0], ["Sn", "4b", 0.5, 0.5, 0.5]], "relaxed_in": "PBE", "starting_structure": "a calculated one from the Materials Cloud three-dimensional crystals database, as copied in the data set Massive Atomic Diversity", "before_relaxation": {"space_group": "Fm-3m", "cell": {"a": 6.542}, "sites": [["Pd", "8c", 0.25, 0.25, 0.25], ["Zr", "4a", 0, 0, 0], ["Sn", "4b", 0.5, 0.5, 0.5]]}}, "notes_on_the_results": {"notes": ["Relaxed Pd₂ZrSn: space group Fm-3m, 4 atoms in the primitive cell, 18.27 Å³ per atom, 9.61 g/cm³", "Neighbours: Pd has 4 Zr at 2.87 Å, 4 Sn at 2.87 Å and 6 Pd at 3.32 Å. Zr has 8 Pd at 2.87 Å and 6 Sn at 3.32 Å. Sn has 8 Pd at 2.87 Å and 6 Zr at 3.32 Å.", "Formation energy: −0.728 eV per atom, from fcc Pd (space group Fm-3m, ferromagnetic in PBE, unlike the real metal), hcp Zr (space group P6_3/mmc) and grey Sn (space group Fd-3m).", "Magnetism: no moments. No lower state came from starting with parallel spins.", "Band gap (PBE): none, so it is a metal. The density of states at the Fermi level, averaged over about 0.1 eV, is 0.45 per eV per atom."]}, "run_times": {"this_calculation": ["VASP, PBE single point, 3 runs (4 atoms, light settings): from 12 s (7×7×7 k-mesh) to 26 s (7×7×7 k-mesh, spin-polarised) on 16 vCPUs, summing to 55 s.", "The learned potential PET-OMat, finite-difference Hessian to precondition DFT's relaxation, 2 runs (4 atoms): 9 to 11 s each on 4 vCPUs (AMD EPYC).", "VASP, PBE relaxation, 2 runs (4 atoms, 2 steps): 26 s (7×7×7 k-mesh) and 45 s (12×12×12 k-mesh) on 16 vCPUs.", "VASP, PBE single point with band energies (4 atoms, 9×9×9 k-mesh, bands at 68 k-points): 35 s on 16 vCPUs (Intel Xeon).", "Together these used 44 vCPU-minutes."]}}